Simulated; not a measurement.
{"formula": "MnH10C8O12", "space_group": "P-1", "property": "magnetic ground state among collinear orders", "method": {"name": "r²SCAN+U+rVV10 (U = 1.7 eV on Mn)", "program": "dft", "known_error": "On oxides and halides with a U in our tests, it told rightly whether a magnet has a net moment or is an antiferromagnet in 158 of 184, missed measured ordered moments by 0.3 μB on average, and gave an order to 10 of 11 that really have none. Its competing phases and elements may have used one too. Put on one zero, their energies agreed within 0.13 meV per atom in nine of ten, but about one magnetic run in fifty ended in another state."}, "notes": ["The moments are spins alone, and a site's is that within a sphere whose radius is about 0.4 of its atom's shortest bond.", "In our tests on oxides of divalent Mn or Ni, the gap in r²SCAN with a U was mostly too narrow, by up to 1.8 eV."], "caution": "Some of these results are doubtful; see the notes after them.", "structure": {"cell": {"a": 5.072, "b": 7.317, "c": 8.834, "alpha": 65.34, "beta": 76.58, "gamma": 75.24}, "sites": [["Mn", "1a", 0, 0, 0], ["H", "1b", 0, 0, 0.5], ["H", "1g", 0, 0.5, 0.5], ["H", "2i", 0.088, 0.3886, 0.8602], ["H", "2i", 0.1834, 0.2996, 0.0369], ["H", "2i", 0.2402, 0.823, 0.2842], ["H", "2i", 0.4692, 0.7747, 0.1441], ["C", "2i", 0.3285, 0.3148, 0.2833], ["C", "2i", 0.3692, 0.3325, 0.4359], ["C", "2i", 0.3654, 0.7984, 0.5661], ["C", "2i", 0.4, 0.822, 0.7159], ["O", "2i", 0.1421, 0.3764, 0.1953], ["O", "2i", 0.1934, 0.2664, 0.9373], ["O", "2i", 0.1828, 0.8744, 0.4678], ["O", "2i", 0.2276, 0.4157, 0.5356], ["O", "2i", 0.2698, 0.9246, 0.7995], ["O", "2i", 0.2689, 0.7992, 0.1801]], "relaxed_in": "r²SCAN+U+rVV10 (U = 1.7 eV on Mn)", "starting_structure": "a measured one from the Crystallography Open Database"}, "values": {"magnetic_order": "ferromagnetic", "kind_of_order_is_decided_in_this_method": false, "net_moment_μB_per_formula_unit": 5.0, "magnetisation_T": 0.2, "site_moments_μB": {"Mn": 4.27}, "list_of_orders": [{"order": "spins opposed in all of the Mn–Mn pairs at 5.07 Å, none at 7.32 Å and none at 8.81 Å", "energy_meV_per_magnetic_atom": -0.2}, {"order": "spins opposed in all of the Mn–Mn pairs at 5.07 Å, all at 7.32 Å and all at 8.81 Å", "energy_meV_per_magnetic_atom": -0.2}, {"order": "spins opposed in all of the Mn–Mn pairs at 5.07 Å, none at 7.32 Å and all at 8.81 Å", "energy_meV_per_magnetic_atom": -0.2}, {"order": "spins opposed in all of the Mn–Mn pairs at 5.07 Å, all at 7.32 Å and none at 8.81 Å", "energy_meV_per_magnetic_atom": -0.1}, {"order": "parallel spins", "energy_meV_per_magnetic_atom": 0}]}, "ground_state": {"method": "r²SCAN+U+rVV10", "program": "dft", "energy_above_hull_meV_per_atom": 197}, "notes_on_the_results": {"notes": ["By their coarse meshes of k-points, the list's energies can be several meV off.", "The lowest orders that were compared lie within 1 meV per magnetic atom of each other, so in this method the crystal would order only below about 10 K, if at all, unless other pairs of spins couple more strongly.", "Its volume ends 6% smaller than in the measured structure from which it began. The calculation leaves out thermal and zero-point expansion.", "The magnetic order is undecided, since the lowest states are too close to rank with confidence. One of them has opposed spins and no net moment, and the values are for another.", "No state is clearly lower than this one, of those found from eight collinear starts. The list's distances and energies, per Mn, are from rougher runs with fewer k-points, on the structure relaxed from parallel spins. With the full k-points, and relaxed only where that promised a gain, the best other state lies 0.2 meV per Mn lower. That is so slight that parallel spins are shown by convention. The gap depends on the order: in r²SCAN+U+rVV10 and on the same k-points, another state, with opposed spins and no net moment, has a gap that is 0.07 eV wider. The list leaves out further states, from 0.0 up."]}}